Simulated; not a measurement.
{"formula": "Ba2CmF8", "space_group": "C2/m", "property": "band gap", "method": {"name": "HSE06, without phonons or spin–orbit coupling, but for the values that name the coupling", "program": "dft", "known_error": "We have no test on such magnets, and in our tests on four magnetic dioxides of actinides HSE06 missed the measured gap by 0.3 eV on average."}, "notes": ["The least direct gap is taken within one spin.", "HSE06's band edges were sought on its k-mesh, at points where the ground state's bands lie at or near their edges, and where its own levels pointed to a narrower gap. So a place that symmetry doesn't fix is usually taken from those bands, and is only rough.", "That is with the moments along c, and is only an estimate, since a magnet's band edges may be other states in the two methods.", "Coordinates of k are in the reciprocal axes of the conventional cell.", "The remaining notes are on the crystal's structure and ground state.", "Nearly all the compounds of Cm from which the hull is built are copies of like elements' compounds, so a missing competing phase is likelier than usual.", "A partly filled 5f shell has several states in r²SCAN, and a calculation can end in one that is up to 0.1 eV per atom above the lowest, with another gap and another ranking of the magnetic orders.", "The ground state's moments on curium are the spins alone, without the orbital moments that spin–orbit coupling brings. The real moments on curium, and their order, may be quite different, or they may vanish.", "r²SCAN puts the filled 5f levels of curium too high and the empty ones too low, so the real gap may be much wider than r²SCAN's, as it was by 1.5 to 2 eV in our tests of three dioxides.", "r²SCAN can choose the wrong magnetic order, or give one to a crystal that really has none."], "caution": "The crystal's structure or ground state is in some doubt; see the notes after the results.", "values": {"band_gap_eV": 2.04, "gap_type": "indirect", "valence_top_at": "Γ", "conduction_bottom_at": "zone-boundary point k = (1, 0, −0.5)", "least_direct_gap_eV": 2.14, "least_direct_gap_at": "near k = (0.86, 0, −0.27)", "band_gap_with_spin_orbit_eV": 1.99}, "structure": {"cell": {"a": 15.925, "b": 4.193, "c": 5.447, "beta": 108.33}, "sites": [["Ba", "4i", 0.3272, 0, 0.3178], ["Cm", "2a", 0, 0, 0], ["F", "4i", 0.0943, 0, 0.3832], ["F", "4i", 0.1265, 0, 0.9293], ["F", "4i", 0.2758, 0, 0.7474], ["F", "4i", 0.4874, 0, 0.2087]], "relaxed_in": "r²SCAN", "starting_structure": "a guess, made by putting other elements into another crystal's structure, with its cell estimated from like compounds, by learned potentials and a fit to DFT's volumes"}, "ground_state": {"method": "r²SCAN", "program": "dft", "energy_above_hull_meV_per_atom": 0, "band_gap_eV": 0.5, "band_gap_with_spin_orbit_eV": 0.45, "magnetic_order": "ferromagnetic", "kind_of_order_is_decided_in_this_method": false}, "notes_on_the_results": {"notes": ["Both edges belong to the majority spin.", "The gap with spin–orbit coupling is HSE06's, less the 0.05 eV that the coupling takes from the gap in r²SCAN on this structure.", "The coupling changes the ground state's gap by at most a third, and on average narrows its direct gaps by under a third of the least one, so the bands are taken not to be inverted by it.", "The remaining notes are on the crystal's structure and ground state.", "The magnetic order is undecided, since the lowest states are too close to rank with confidence.", "The gap depends on the order: in r²SCAN and on the same k-points, another state, with opposed spins and no net moment, has a gap that is 0.06 eV wider."]}, "run_times": {"this_property": ["HSE06 single point with band energies, 2 runs (11 atoms, 48 k-points, bands at 5 k-points, spin-polarised): 2.8 to 3.2 min each on 16 vCPUs (Intel Xeon).", "PBEsol+U single point, 2 runs (11 atoms, 15 k-points, spin-polarised): 19 to 20 s each on 4 vCPUs (Intel Xeon).", "PBEsol+U search for the lowest filling of the orbitals (11 atoms, 15 k-points, spin-polarised, light settings): 18 s on 4 vCPUs (Intel Xeon).", "Together these used 1.7 vCPU-hours."]}}